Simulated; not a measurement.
{"material": "Pt₃Sn(111) on Ti-ended PbTiO₃(100) (tetragonal perovskite structure)", "family": "metal films on oxides and halides", "design": {"metal": "Pt3Sn(111)", "substrate": "PbTiO3(100):Ti"}, "interface": "Pt₃Sn(111) on Ti-ended PbTiO₃(100) (tetragonal perovskite structure)", "metal_structure": "L1₂", "model": "A clean film on a clean face, at 0 K. It is strained to a common cell with at least six of its atoms to a layer, and never to a smaller one or a multiple of that, even where the two lattices match, so it usually meets the face at many different sites. The work of adhesion is the work to part them, or twice the metal's surface energy if that is less. The contact angle follows from it by the Young–Dupré equation.", "method": "r²SCAN+rVV10 with PAW at 450 eV, in the DFT code. The learned potential PET-MAD searched for the face's reconstruction and the film's placing, and DFT relaxed the lowest that it found, with the ceramic's lower half held and the film's outer layers rigid. There is no dipole correction. Each material's crystal and surface energy, and an insulator's band edges, were calculated once beforehand, and aren't among this design's timed runs.", "check_against_measurements": {"summary": "The work of adhesion was compared with published wetting, mostly read at second hand (Harding 1970, Ogino 1973, Li 1992, Gladkikh 2015, and others). Nearly all is of liquid drops, whose works were divided by 0.78, the median ratio of the liquids' measured tensions to the calculated surface energies. On 46 pairs, changes were 0.73 J/m² off, against 0.84 for predicting none, but changes of substrate alone were no better than predicting none, and Fe, Co and Ni on silica came out about 1 J/m² too low. So the least change is supported only for a change of metal. A single contact angle, fitted to all pairs, does better, at 0.60. Pairs that reacted in the laboratory were left out, though some are allowed here, such as Ti on MgO. The angle was not scored, and the height and the barrier are unchecked. Three pairs that were found later, on Y₂O₃ and BaTiO₃, were missed by 0.4 to 0.6 J/m², and leave those figures nearly as they are. Only 16 of the listed crystals were compared, so the rest are unchecked, as are films of Sb, Bi and compounds.", "properties": {"work of adhesion": {"bar": "missed, with an error in a change of 0.73 J/m² where at most 0.45 was allowed, and 73% of signs right where 80% were needed", "least_change_taken_as_resolved": "0.8 J/m²"}}, "failed": {"a work of adhesion's change between two substrates": "an error in a change of 0.68 J/m², against a bar of 0.45 and 0.60 for predicting no change"}}, "warnings": ["This face's ending names its highest atoms, or an ionic crystal's highest cation, which needn't make up its whole outer plane.", "There is no Hubbard U, and no spin unless the metal is a magnet, so electrons that pass to the oxide's cations are poorly described.", "There is no spin–orbit coupling, which weakens the bonds of metallic bismuth, and lowers the conduction edge of a compound of lead or bismuth.", "The film is perfectly ordered, and none of its elements is let gather at a face. Its contact angle is only formal."], "work_of_adhesion_J_per_m2": 1.06, "work_to_part_J_per_m2": 1.06, "work_to_part_before_sides_relax_J_per_m2": 1.48, "work_to_part_by_PET_MAD_J_per_m2": 0.56, "given_back_as_sides_relax_J_per_m2": {"film": 0.08, "ceramic": 0.33}, "contact_angle_degrees": 112, "metal_surface_energy_J_per_m2": 1.71, "ceramic_surface_energy_mean_of_both_faces_J_per_m2": 1.07, "first_layer_above_highest_ceramic_atom_angstrom": 2.29, "first_layer_to_nearest_ceramic_atom": {"Pt–Ti": {"least_angstrom": 2.78, "mean_angstrom": 3.14, "film_atoms": 9, "film_atoms_near_the_least": 6, "near_means_within_angstrom": 0.35}, "Pt–O": {"least_angstrom": 2.2, "mean_angstrom": 3.04, "film_atoms": 9, "film_atoms_near_the_least": 1, "near_means_within_angstrom": 0.35}, "Pt–Pb": {"least_angstrom": 4.63, "mean_angstrom": 4.86, "film_atoms": 9, "film_atoms_near_the_least": 7, "near_means_within_angstrom": 0.35}, "Sn–Ti": {"least_angstrom": 3.14, "mean_angstrom": 3.16, "film_atoms": 3, "film_atoms_near_the_least": 3, "near_means_within_angstrom": 0.35}, "Sn–O": {"least_angstrom": 2.13, "mean_angstrom": 2.41, "film_atoms": 3, "film_atoms_near_the_least": 2, "near_means_within_angstrom": 0.35}, "Sn–Pb": {"least_angstrom": 4.19, "mean_angstrom": 4.46, "film_atoms": 3, "film_atoms_near_the_least": 2, "near_means_within_angstrom": 0.35}}, "in_the_top_angstrom_of_a_cell_of_the_bare_face": "2 O and 1 Ti", "area_angstrom2": 81.7, "film_principal_strains": [0.0355, -0.0561], "angle_as_laid_between_film_shortest_in_plane_bond_and_face_shortest_repeat_degrees": 15.2, "k_mesh": [5, 2, 1], "electron_barrier_with_HSE06_edges_eV": 1.41, "ceramic_HSE06_gap_on_its_mesh_eV": 2.93, "barrier_range_over_the_middle_atoms_eV": 0.22, "barrier_definition": "The bulk's HSE06 conduction edge, lined up on the electrostatic potential at the slab's middle atoms, less the slab's r²SCAN+rVV10 Fermi level. The range is the span of those atoms' line-ups. That span is between single sites of a thin, relaxed slab, and isn't the mean's error. In 173 test designs the innermost atoms alone moved the mean by at most about 0.25 eV.", "bulk_HSE06_and_r2SCAN_edges_seconds_on_16_CPUs": 9, "crystals": ["PbTiO₃ is indexed in P4mm, with a = 3.874 Å, c = 4.215 Å, as DFT relaxed it. It started from the Crystallography Open Database's entry 2107521, which PET-MAD relaxed first.", "Pt₃Sn is indexed in Pm-3m, with a = 4.010 Å, as DFT relaxed it. It started from the Crystallography Open Database's entry 1523555, which PET-MAD relaxed first."], "structure_relaxed_by_PET_MAD": {"cell_angstrom": [[3.874, 4.215, 0.0], [-11.623, 8.43, 0.0], [0.0, 0.0, 30.371]], "elements": ["Ti", "Ti", "Ti", "Ti", "Ti", "O", "O", "O", "O", "O", "O", "O", "O", "O", "O", "Pb", "Pb", "Pb", "Pb", "Pb", "O", "O", "O", "O", "O", "Ti", "Ti", "Ti", "Ti", "Ti", "O", "O", "O", "O", "O", "O", "O", "O", "O", "O", "Pb", "Pb", "Pb", "Pb", "Pb", "O", "O", "O", "O", "O", "Ti", "Ti", "Ti", "Ti", "Ti", "O", "O", "O", "O", "O", "O", "O", "O", "O", "O", "Pb", "Pb", "Pb", "Pb", "Pb", "O", "O", "O", "O", "O", "Pt", "Pt", "Pt", "Pt", "Pt", "Pt", "Pt", "Pt", "Pt", "Sn", "Sn", "Sn", "Pt", "Pt", "Pt", "Pt", "Pt", "Pt", "Pt", "Pt", "Pt", "Sn", "Sn", "Sn", "Pt", "Pt", "Pt", "Pt", "Pt", "Pt", "Pt", "Pt", "Pt", "Sn", "Sn", "Sn", "Pt", "Pt", "Pt", "Pt", "Pt", "Pt", "Pt", "Pt", "Pt", "Sn", "Sn", "Sn"], "positions_angstrom": [[-5.953, 6.386, 15.076], [-1.828, 2.334, 15.044], [-1.838, 6.442, 15.155], [-5.863, 10.466, 15.126], [1.968, 2.459, 15.159], [-5.81, 4.633, 15.059], [2.04, 4.783, 15.043], [-1.932, 4.691, 15.053], [-5.978, 8.742, 14.977], [-9.606, 9.069, 15.313], [-7.832, 6.62, 14.993], [0.033, 6.725, 15.065], [-3.96, 6.846, 15.335], [-7.666, 11.075, 15.49], [0.08, 2.676, 15.032], [-7.839, 8.375, 13.283], [-3.886, 4.257, 13.328], [-3.88, 8.368, 13.316], [0.063, 0.083, 13.241], [0.024, 4.346, 13.259], [-5.766, 6.708, 13.204], [-1.898, 2.674, 13.183], [-2.021, 6.787, 13.238], [-5.974, 11.003, 13.259], [2.133, 2.623, 13.277], [-5.815, 6.438, 11.254], [-1.933, 2.298, 11.262], [-1.947, 6.478, 11.264], [-5.833, 10.656, 11.263], [1.957, 2.297, 11.263], [-5.819, 4.678, 11.236], [1.991, 4.746, 11.303], [-1.932, 4.714, 11.244], [-5.876, 8.905, 11.273], [-9.675, 8.965, 11.295], [-7.781, 6.797, 11.309], [0.001, 6.824, 11.289], [-3.888, 6.822, 11.229], [-7.74, 11.113, 11.222], [0.046, 2.664, 11.304], [-7.749, 8.407, 9.332], [-3.874, 4.192, 9.332], [-3.874, 8.407, 9.332], [-7.749, 12.622, 9.332], [0.0, 4.192, 9.332], [-5.812, 6.824, 9.332], [-1.937, 2.609, 9.332], [-1.937, 6.824, 9.332], [-5.812, 11.039, 9.332], [1.937, 2.609, 9.332], [-5.812, 6.447, 7.343], [-1.937, 2.232, 7.343], [-1.937, 6.447, 7.343], [-5.812, 10.662, 7.343], [1.937, 2.232, 7.343], [-5.81, 4.669, 7.339], [1.939, 4.669, 7.339], [-1.935, 4.669, 7.339], [-5.81, 8.884, 7.339], [-9.684, 8.884, 7.339], [-7.748, 6.845, 7.377], [0.0, 6.845, 7.377], [-3.874, 6.845, 7.377], [-7.748, 11.06, 7.377], [0.0, 2.63, 7.377], [-7.752, 8.214, 5.5], [-3.878, 3.999, 5.5], [-3.878, 8.214, 5.5], [-7.752, 12.429, 5.5], [-0.003, 3.999, 5.5], [-5.811, 6.834, 5.501], [-1.937, 2.619, 5.501], [-1.937, 6.834, 5.501], [-5.811, 11.049, 5.501], [1.937, 2.619, 5.501], [5.248, 7.229, 17.891], [-4.969, 10.348, 17.791], [0.288, 8.909, 17.998], [2.505, 7.464, 17.671], [-3.766, 14.849, 17.672], [-2.385, 9.494, 17.942], [3.542, 4.968, 18.04], [-2.733, 12.227, 17.857], [2.268, 11.03, 17.942], [0.661, 5.547, 17.71], [-5.544, 12.906, 17.438], [-0.236, 11.606, 17.402], [2.395, 6.464, 20.237], [-4.047, 13.538, 20.092], [-2.758, 7.903, 20.272], [-0.148, 7.226, 20.274], [4.987, 5.782, 20.279], [-1.418, 12.912, 20.239], [4.299, 8.642, 20.231], [-6.012, 11.467, 20.194], [-0.846, 10.082, 20.266], [1.756, 9.324, 20.154], [2.994, 3.572, 20.196], [-3.411, 10.776, 20.144], [3.315, 9.848, 22.556], [-7.017, 12.658, 22.556], [-1.851, 11.253, 22.556], [2.023, 4.93, 22.556], [-4.434, 11.955, 22.556], [0.732, 10.55, 22.556], [1.378, 7.74, 22.556], [-5.08, 14.765, 22.556], [-3.788, 9.145, 22.556], [3.961, 7.038, 22.556], [-2.497, 14.063, 22.556], [-1.205, 8.443, 22.556], [5.467, 7.506, 24.871], [-4.864, 10.316, 24.871], [0.302, 8.911, 24.871], [2.884, 8.209, 24.871], [-3.573, 15.234, 24.871], [-2.281, 9.614, 24.871], [3.53, 5.399, 24.871], [-2.927, 12.424, 24.871], [2.239, 11.019, 24.871], [0.947, 6.101, 24.871], [-5.51, 13.126, 24.871], [-0.344, 11.721, 24.871]]}, "structure_relaxed_by_DFT": {"cell_angstrom": [[3.874, 4.215, 0.0], [-11.623, 8.43, 0.0], [0.0, 0.0, 30.371]], "elements": ["Ti", "Ti", "Ti", "Ti", "Ti", "O", "O", "O", "O", "O", "O", "O", "O", "O", "O", "Pb", "Pb", "Pb", "Pb", "Pb", "O", "O", "O", "O", "O", "Ti", "Ti", "Ti", "Ti", "Ti", "O", "O", "O", "O", "O", "O", "O", "O", "O", "O", "Pb", "Pb", "Pb", "Pb", "Pb", "O", "O", "O", "O", "O", "Ti", "Ti", "Ti", "Ti", "Ti", "O", "O", "O", "O", "O", "O", "O", "O", "O", "O", "Pb", "Pb", "Pb", "Pb", "Pb", "O", "O", "O", "O", "O", "Pt", "Pt", "Pt", "Pt", "Pt", "Pt", "Pt", "Pt", "Pt", "Sn", "Sn", "Sn", "Pt", "Pt", "Pt", "Pt", "Pt", "Pt", "Pt", "Pt", "Pt", "Sn", "Sn", "Sn", "Pt", "Pt", "Pt", "Pt", "Pt", "Pt", "Pt", "Pt", "Pt", "Sn", "Sn", "Sn", "Pt", "Pt", "Pt", "Pt", "Pt", "Pt", "Pt", "Pt", "Pt", "Sn", "Sn", "Sn"], "positions_angstrom": [[-5.952, 6.392, 15.021], [-1.817, 2.363, 14.983], [-1.836, 6.406, 15.119], [-5.84, 10.477, 15.077], [1.975, 2.485, 15.129], [-5.804, 4.643, 15.04], [2.05, 4.796, 15.03], [-1.932, 4.655, 15.001], [-5.948, 8.748, 14.937], [-9.59, 9.089, 15.297], [-7.818, 6.615, 14.88], [0.037, 6.706, 15.065], [-3.944, 6.844, 15.309], [-7.659, 11.069, 15.441], [0.073, 2.68, 15.039], [-7.83, 8.418, 13.242], [-3.911, 4.257, 13.3], [-3.879, 8.38, 13.281], [0.062, 0.107, 13.236], [0.046, 4.366, 13.225], [-5.717, 6.713, 13.175], [-1.897, 2.656, 13.158], [-2.01, 6.788, 13.226], [-5.987, 11.019, 13.237], [2.122, 2.645, 13.265], [-5.812, 6.436, 11.238], [-1.928, 2.292, 11.233], [-1.949, 6.471, 11.245], [-5.832, 10.664, 11.253], [1.961, 2.3, 11.242], [-5.815, 4.67, 11.23], [1.989, 4.733, 11.287], [-1.928, 4.702, 11.24], [-5.866, 8.906, 11.278], [-9.675, 8.962, 11.289], [-7.774, 6.797, 11.316], [0.005, 6.811, 11.285], [-3.88, 6.808, 11.212], [-7.744, 11.096, 11.212], [0.042, 2.654, 11.298], [-7.749, 8.407, 9.332], [-3.874, 4.192, 9.332], [-3.874, 8.407, 9.332], [-7.749, 12.622, 9.332], [0.0, 4.192, 9.332], [-5.812, 6.824, 9.332], [-1.937, 2.609, 9.332], [-1.937, 6.824, 9.332], [-5.812, 11.039, 9.332], [1.937, 2.609, 9.332], [-5.812, 6.447, 7.343], [-1.937, 2.232, 7.343], [-1.937, 6.447, 7.343], [-5.812, 10.662, 7.343], [1.937, 2.232, 7.343], [-5.81, 4.669, 7.339], [1.939, 4.669, 7.339], [-1.935, 4.669, 7.339], [-5.81, 8.884, 7.339], [-9.684, 8.884, 7.339], [-7.748, 6.845, 7.377], [0.0, 6.845, 7.377], [-3.874, 6.845, 7.377], [-7.748, 11.06, 7.377], [0.0, 2.63, 7.377], [-7.752, 8.214, 5.5], [-3.878, 3.999, 5.5], [-3.878, 8.214, 5.5], [-7.752, 12.429, 5.5], [-0.003, 3.999, 5.5], [-5.811, 6.834, 5.501], [-1.937, 2.619, 5.501], [-1.937, 6.834, 5.501], [-5.811, 11.049, 5.501], [1.937, 2.619, 5.501], [5.309, 7.293, 17.842], [-4.956, 10.297, 17.733], [0.231, 8.904, 17.899], [2.601, 7.671, 17.753], [-3.72, 14.911, 17.607], [-2.405, 9.462, 17.876], [3.591, 5.06, 17.926], [-2.765, 12.193, 17.783], [2.263, 10.947, 17.87], [0.785, 5.68, 17.706], [-5.486, 12.903, 17.408], [-0.242, 11.625, 17.354], [2.357, 6.389, 20.158], [-4.081, 13.519, 19.994], [-2.781, 7.879, 20.183], [-0.17, 7.216, 20.173], [4.975, 5.8, 20.199], [-1.438, 12.932, 20.143], [4.19, 8.6, 20.142], [-6.097, 11.463, 20.085], [-0.913, 10.083, 20.168], [1.673, 9.328, 20.093], [2.955, 3.632, 20.108], [-3.458, 10.796, 20.09], [3.26, 9.844, 22.47], [-7.072, 12.654, 22.47], [-1.906, 11.249, 22.47], [1.968, 4.927, 22.47], [-4.489, 11.952, 22.47], [0.677, 10.547, 22.47], [1.323, 7.737, 22.47], [-5.135, 14.762, 22.47], [-3.843, 9.142, 22.47], [3.906, 7.034, 22.47], [-2.552, 14.059, 22.47], [-1.26, 8.439, 22.47], [5.412, 7.502, 24.785], [-4.919, 10.312, 24.785], [0.246, 8.907, 24.785], [2.829, 8.205, 24.785], [-3.628, 15.23, 24.785], [-2.336, 9.61, 24.785], [3.475, 5.395, 24.785], [-2.982, 12.42, 24.785], [2.184, 11.015, 24.785], [0.892, 6.097, 24.785], [-5.565, 13.122, 24.785], [-0.399, 11.717, 24.785]]}, "notes_on_the_results": {"warnings": ["The ceramic's top, from which the height is taken, is at its highest O, and 0.22 Å above the bare face's. Of the atoms in its outer 1 Å, 2 of 10 O have risen by 0.22 to 0.23 Å, 2 of 5 Ti have risen by 0.10 to 0.11 Å and 4 of 10 O have sunk by 0.13 to 0.34 Å. The rest have kept their heights within 0.1 Å."]}, "run_times": ["search of a film's placings with PET-MAD (123 atoms): 200 s on 16 vCPUs (Intel Xeon).", "r²SCAN+rVV10 relaxation of a slab, 5 runs (48 to 123 atoms): 84 to 725 s each on 16 vCPUs (AMD EPYC).", "r²SCAN+rVV10 levels of a slab (123 atoms): 126 s on 16 vCPUs (AMD EPYC)."]}